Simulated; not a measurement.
{"formula": "Sc5GaS4", "space_group": "I4/m", "property": "relaxed structure and formation energy", "method": {"name": "r²SCAN", "program": "dft", "known_error": "On compounds other than oxides and halides in our tests, it missed measured formation enthalpies by 0.06 eV per atom and volumes by 1.6% on average. Its competing phases and elements may have used any of our builds. Put on one zero, their energies agreed within 0.13 meV per atom in nine of ten, but about one magnetic run in fifty ended in another state."}, "notes": ["A learned potential took the relaxation's first steps, and DFT finished it. No distortion of lower symmetry was looked for, except any that an order of spins or orbitals brings, so the crystal may be unstable against one.", "The hull is built from a list of measured and predicted phases of these elements, in the same method. Most of those were relaxed by a learned potential and then loosely by DFT, which in a few left the potential's cell as it was.", "In our tests the cohesive energies of 22 transition metals missed by 0.4 eV per atom on average, and a compound carries its elements' errors in proportion.", "The states at the Fermi level are averaged over about 0.1 eV.", "A label such as Sc1 counts that element's sites, in the structure's order.", "The formation energy is relative to hcp Sc (ferromagnetic in r²SCAN, unlike the real metal; the moments lower that metal by about 40 meV per Sc atom), α-Ga and orthorhombic S₈.", "Our list of phases has no other structure of this formula, so none was compared."], "values": {"formation_energy_eV_per_atom": -1.826, "energy_above_hull_meV_per_atom": 17, "cohesive_energy_eV_per_atom": 5.31, "band_gap_eV": 0.0, "states_at_fermi_level_per_eV_per_atom": 0.34, "unenhanced_sommerfeld_coefficient_mJ_per_K2_per_mol_of_atoms": 0.8, "density_g_per_cm3": 3.82, "volume_Å3_per_atom": 18.38, "magnetic_order": "none", "dimensions_of_bonding": 3, "is_polar": false, "nearest_neighbours_Å": {"Sc–S": 2.62, "Sc–Ga": 2.64}, "neighbours": {"Sc1": "2 Ga at 2.64 Å and 4 S at 2.65 Å", "Sc2": "5 S (1 at 2.62, 3 at 2.64 and 1 at 2.65 Å) and 1 Ga at 2.64 Å", "Ga": "6 Sc at 2.64 Å [octahedron]", "S": "6 Sc (1 at 2.62, 3 at 2.64 and 2 at 2.65 Å)"}, "shortest_distances_of_other_pairs_Å": {"Sc–Sc": 3.73}, "lowest_mixture_of_other_formulas": [{"formula": "ScS", "space_group": "P6_3/mmc", "share_of_atoms": 0.6, "formation_energy_eV_per_atom": -2.123, "structure_is_by_analogy": true}, {"formula": "Sc2GaS", "space_group": "Cmcm", "share_of_atoms": 0.4, "formation_energy_eV_per_atom": -1.424, "structure_is_from": "Alexandria"}], "energy_above_that_mixture_meV_per_atom": 17}, "structure": {"cell": {"a": 8.346, "c": 5.277}, "sites": [["Sc", "2a", 0, 0, 0], ["Sc", "8h", 0.2001, 0.4009, 0], ["Ga", "2b", 0, 0, 0.5], ["S", "8h", 0.1, 0.6981, 0]], "relaxed_in": "r²SCAN", "before_relaxation": {"source": "a calculated one from the Alexandria database", "space_group": "I4/m", "cell": {"a": 8.36, "c": 5.28}, "sites": [["Sc", "2a", 0, 0, 0], ["Sc", "8h", 0.1975, 0.4005, 0], ["Ga", "2b", 0, 0, 0.5], ["S", "8h", 0.1002, 0.6991, 0]]}}, "notes_on_the_results": {"notes": ["Through its 4 S, Sc1 shares edges with 4 Sc, and corners with 12 Sc (Sc–S–Sc 90 to 180°). Through its 5 S, Sc2 shares edges with 8 Sc, and corners with 9 Sc (Sc–S–Sc 90 to 180°). That count leaves out Ga.", "The relaxed crystal is itself among the listed phases, one from Alexandria.", "No lower state came from starting with parallel spins."]}, "run_times": {"relaxation_and_ground_state": ["The learned potential PET-MAD, first guess at the structure, which DFT may not use (10 atoms): 12 s on 4 vCPUs (Intel Xeon).", "r²SCAN single point, 5 runs (10 atoms): from 5 s (180 k-points, light settings) to 18 s (500 k-points) on 4 vCPUs, summing to 51 s.", "r²SCAN relaxation (10 atoms, 256 k-points, 5 steps): 13 s on 4 vCPUs (Intel Xeon 6975P-C).", "r²SCAN single point with band energies (10 atoms, 256 k-points, bands at 191 k-points): 14 s on 4 vCPUs (AMD EPYC 9R45).", "Together these used 6.0 vCPU-minutes."]}}